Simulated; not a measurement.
{"formula": "IrH7F12", "space_group": "C2/m", "property": "band gap", "method": {"name": "HSE06, without phonons or spin–orbit coupling", "program": "dft", "known_error": "In our one test on a magnet of a 4d or 5d metal HSE06's gap was about 2 eV wider than the measured one, and in 44 magnetic insulators of 3d metals it missed by 0.7 eV on average."}, "notes": ["Whether the gap is direct is judged in the zone of the magnetic cell, which is twice as large as the crystal's primitive cell and folds its bands.", "Spin–orbit coupling, which is left out, may change this gap.", "The remaining notes are on the crystal's structure and ground state.", "The magnetic orders were compared without spin–orbit coupling, which is strong on Ir, and can change which is lowest.", "r²SCAN+rVV10 can choose the wrong magnetic order, or give one to a crystal that really has none."], "caution": "The crystal's structure or ground state is in some doubt; see the notes after the results.", "values": {"band_gap_eV": 2.04, "gap_type": "direct", "least_direct_gap_eV": 2.04, "band_gap_with_spin_orbit_eV": null}, "structure": {"cell": {"a": 14.305, "b": 5.739, "c": 5.049, "beta": 109.19}, "sites": [["Ir", "2a", 0, 0, 0], ["H", "2d", 0, 0.5, 0.5], ["H", "4i", 0.186, 0, 0.8296], ["H", "4i", 0.273, 0, 0.5933], ["H", "4i", 0.3641, 0, 0.3719], ["F", "4i", 0.0801, 0, 0.7601], ["F", "4i", 0.2562, 0, 0.8498], ["F", "4i", 0.2769, 0, 0.4005], ["F", "4i", 0.4273, 0, 0.3166], ["F", "8j", 0.0796, 0.2343, 0.2202]], "relaxed_in": "r²SCAN+rVV10", "starting_structure": "a guess, made by putting other elements into another crystal's structure, and relaxing or resizing it with learned potentials"}, "ground_state": {"method": "r²SCAN+rVV10", "program": "dft", "energy_above_hull_meV_per_atom": 6, "band_gap_eV": 0.56, "band_gap_with_spin_orbit_eV": 0.5, "magnetic_order": "antiferromagnetic"}, "notes_on_the_results": {"notes": ["HSE06 with spin–orbit coupling isn't set up here for magnets. The change that the coupling makes in r²SCAN+rVV10 would leave a gap of 1.98 eV, but what it does to this partly filled shell there needn't hold in HSE06.", "The remaining notes are on the crystal's structure and ground state.", "By the formula's charges, its Ir has four 5d electrons, and in an octahedron spin–orbit coupling usually leaves such an ion with no moment (J = 0). So the real crystal may well have no moments on Ir, and no order of them. In our tests K₂OsBr₆ and Ba₂YIrO₆ kept their moments even with the coupling, though both are really non-magnetic (Warzanowski et al., doi:10.1103/PhysRevB.108.125120, 2023; and Hammerath et al., arXiv:1707.06027, 2017)."]}, "run_times": {"this_property": ["HSE06 single point with band energies (40 atoms, 3×3×3 k-mesh, bands at 7 k-points, spin-polarised): 1.7 min on 16 vCPUs (Intel Xeon)."]}}